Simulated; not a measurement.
{"formula": "V4SnC2Sb", "space_group": "P-6m2", "property": "orbital make-up of the electronic states", "method": {"name": "r²SCAN, with Löwdin's projections of the states", "program": "our DFT code", "known_error": "In our tests on 61 crystals, our DFT code and VASP agreed within 0.05 eV on a centre and 1 point on a share nine times in ten, but another choice of orbitals often changes a share by 10 to 60% of itself, and typically moves a centre by 0.1 eV, or by 0.3 for an early metal's d and 0.7 for a metal's p."}, "notes": ["Our DFT code projects the states on free atoms' orbitals, made orthogonal by Löwdin's method, and our own script averages over energy, so counts and shares are approximate.", "A shell's centre is the mean energy of the middle 80% of its filled states, over all its element's atoms, and its marks are the means around their 10% and 90% points. Its count includes its share of the bonds, so a formally empty shell has one too.", "Energies are from the Fermi level, and states are counted down to −17 eV. A shell may have gaps between its marks, so its centre is a mean and needn't be a level. Weight in a distant band can pull a mark far out, and the centre too.", "Densities of states are of both spins, and are converged to about 5%, except beside narrow peaks and in dips. Those at the Fermi level are averaged over about 0.1 eV, so beside a steep edge they take in its tail.", "The rest of the states lies in shells that aren't named, such as most elements' outer s, or in no orbital, as between the atoms. Most metals' empty p shells aren't projected on, so their neighbours' counts and shares take in part of that weight.", "These states are calculated without spin–orbit coupling, which would split Sb 5p and Sn 5p.", "The remaining notes are on the crystal's structure and ground state.", "r²SCAN puts grey tin, the reference for Sn, about 0.1 eV per atom too far below white tin, the metal (against the real difference in Mehl et al., arXiv:2010.07168). So a metal's formation energy can be about 0.1 eV too high for each Sn atom, as our fit to measured intermetallics also finds, with a wide scatter. That changes its energy above the hull only where elemental Sn is a competing phase.", "r²SCAN can give a metal moments that are too large, or that the real one lacks, and can choose the wrong order."], "structure": {"cell": {"a": 3.139, "c": 12.736}, "sites": [["V", "2g", 0, 0, 0.3288], ["V", "2h", "1/3", "2/3", 0.1757], ["Sn", "1a", 0, 0, 0], ["C", "2i", "2/3", "1/3", 0.2524], ["Sb", "1d", "1/3", "2/3", 0.5]], "relaxed_in": "r²SCAN", "starting_structure": "a calculated one from the Open Quantum Materials Database"}, "values": {"filled_shells": {"V 3d": {"electrons_per_atom": 3.9, "centre_eV": -2.53, "lower_mark_eV": -6.3, "upper_mark_eV": -0.4}, "Sn 5s": {"electrons_per_atom": 1.4, "centre_eV": -7.84, "lower_mark_eV": -10.9, "upper_mark_eV": -3.3}, "Sn 5p": {"electrons_per_atom": 2.8, "centre_eV": -3.81, "lower_mark_eV": null, "upper_mark_eV": -1.4}, "C 2p": {"electrons_per_atom": 3.4, "centre_eV": -4.44, "lower_mark_eV": -5.9, "upper_mark_eV": -3.0}, "Sb 5s": {"electrons_per_atom": 1.6, "centre_eV": -10.17, "lower_mark_eV": -13.0, "upper_mark_eV": -4.8}, "Sb 5p": {"electrons_per_atom": 3.5, "centre_eV": -4.27, "lower_mark_eV": null, "upper_mark_eV": -1.3}}, "states_at_the_fermi_level_per_eV_per_atom": 0.62, "mean_states_per_eV_per_atom_in_ranges_from_the_fermi_level": {"−1.5 to 0 eV": 0.55, "−0.3 to 0 eV": 0.66, "0 to 0.3 eV": 0.53, "0 to 1.5 eV": 0.88}, "shares_at_the_fermi_level_percent": {"V 3d": 83, "Sb 5p": 5, "Sn 5p": 4, "C 2p": 3, "Sn 5s": 1, "Sb 5s": 1, "the rest": 4}, "states_at_the_fermi_level_per_eV_per_atom_of_its_element": {"V 3d": 1.04, "Sn 5s": 0.028, "Sn 5p": 0.19, "C 2p": 0.075, "Sb 5s": 0.026, "Sb 5p": 0.24}}, "ground_state": {"method": "r²SCAN", "program": "our DFT code", "energy_above_hull_meV_per_atom": 90, "magnetic_order": "ferrimagnetic", "kind_of_order_is_decided_in_this_method": false}, "notes_on_the_results": {"notes": ["Part of Sn 5p lies far down, among the s bands, which pull its lower mark down to −8.6 eV, so that isn't given as a value.", "Part of Sb 5p lies far down, among the s bands, which pull its lower mark down to −8.7 eV, so that isn't given as a value.", "Within 1.5 eV of the Fermi level the density of states, per eV and atom and averaged over about 0.1 eV, is highest (1.25) at +0.55 eV. Within 1.5 eV of the Fermi level it is lowest (0.32) at −1.45 eV."]}, "run_times": {"this_property": ["Our DFT code, r²SCAN single point with density of states (8 atoms, 507 k-points, 3,456-point k-mesh for the density of states, spin-polarised): 38 s on 16 vCPUs (AMD EPYC)."]}}